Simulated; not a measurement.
{"formula": "Sc5Mg2Ni2Cu", "space_group": "P4/mbm", "property": "relaxed structure and formation energy", "method": {"name": "r²SCAN", "program": "dft", "known_error": "On alloys and other crystals with few anions or none in our tests, it missed measured formation enthalpies by 0.05 eV per atom and volumes by 1.5% on average. Its competing phases and elements may have used any of our builds. Put on one zero, their energies agreed within 0.13 meV per atom in nine of ten, but about one magnetic run in fifty ended in another state."}, "notes": ["A learned potential took the relaxation's first steps, and DFT finished it. No distortion of lower symmetry was looked for, except any that an order of spins or orbitals brings, so the crystal may be unstable against one.", "The hull is built from a list of measured and predicted phases of these elements, in the same method. Most of those were relaxed by a learned potential and then loosely by DFT, which in a few left the potential's cell as it was.", "In our tests the cohesive energies of 22 transition metals missed by 0.4 eV per atom on average, and a compound carries its elements' errors in proportion.", "The states at the Fermi level are averaged over about 0.1 eV.", "A label such as Sc1 counts that element's sites, in the structure's order.", "Our list of phases has no other structure of this formula, so none was compared."], "structure": {"cell": {"a": 10.918, "c": 3.266}, "sites": [["Sc", "2c", 0, 0.5, 0.5], ["Sc", "8j", 0.0682, 0.2, 0.5], ["Mg", "4g", 0.1757, 0.6757, 0], ["Ni", "4g", 0.3686, 0.8686, 0], ["Cu", "2a", 0, 0, 0]], "relaxed_in": "r²SCAN", "before_relaxation": {"source": "a calculated one from the Alexandria database", "space_group": "P4/mbm", "cell": {"a": 10.897, "c": 3.323}, "sites": [["Sc", "2c", 0, 0.5, 0.5], ["Sc", "8j", 0.0694, 0.2, 0.5], ["Mg", "4g", 0.1747, 0.6747, 0], ["Ni", "4g", 0.3683, 0.8683, 0], ["Cu", "2a", 0, 0, 0]]}}, "values": {"formation_energy_eV_per_atom": -0.26, "energy_above_hull_meV_per_atom": 15, "cohesive_energy_eV_per_atom": 3.94, "band_gap_eV": 0.0, "states_at_fermi_level_per_eV_per_atom": 0.63, "unenhanced_sommerfeld_coefficient_mJ_per_K2_per_mol_of_atoms": 1.48, "density_g_per_cm3": 3.88, "volume_Å3_per_atom": 19.47, "magnetic_order": "none", "dimensions_of_bonding": 3, "is_polar": false, "nearest_neighbours_Å": {"Sc–Ni": 2.56, "Sc–Cu": 2.83, "Mg–Ni": 2.98}, "neighbours": {"Sc1": "4 Ni at 2.60 Å, 4 Mg at 3.17 Å and 6 Sc (2 at 3.27 and 4 at 3.36 Å)", "Sc2": "2 Ni at 2.56 Å (79° apart), 2 Cu at 2.83 Å, 4 Mg (2 at 3.25 and 2 at 3.41 Å) and 5 Sc (2 at 3.26, 2 at 3.27 and 1 at 3.36 Å)", "Mg": "3 Ni (1 at 2.98 and 2 at 3.39 Å), 10 Sc (2 at 3.17, 4 at 3.25 and 4 at 3.41 Å) and 2 Mg at 3.27 Å", "Ni": "6 Sc (4 at 2.56 and 2 at 2.60 Å), 3 Mg (1 at 2.98 and 2 at 3.39 Å) and 2 Ni at 3.27 Å", "Cu": "8 Sc at 2.83 Å and 2 Cu at 3.27 Å"}, "lowest_mixture_of_other_formulas": [{"formula": "Sc9Mg5Ni4", "space_group": "P4/mmm", "share_of_atoms": 0.72, "formation_energy_eV_per_atom": -0.255, "structure_is_by_analogy": true}, {"formula": "ScCu", "space_group": "Pm-3m", "share_of_atoms": 0.16, "formation_energy_eV_per_atom": -0.27, "structure_is_from": "the Materials Project"}, {"formula": "Sc3Ni2Cu", "space_group": "P4/mmm", "share_of_atoms": 0.12, "formation_energy_eV_per_atom": -0.402, "structure_is_from": "Alexandria"}], "energy_above_that_mixture_meV_per_atom": 15}, "notes_on_the_results": {"notes": ["The formation energy is relative to hcp Sc (ferromagnetic in r²SCAN, unlike the real metal; the moments lower that metal by about 40 meV per Sc atom), hcp Mg, ferromagnetic fcc Ni and fcc Cu.", "No lower state came from starting with parallel or opposed spins."]}, "run_times": {"relaxation_and_ground_state": ["The learned potential PET-OMat, first guess at the structure, which DFT may not use (20 atoms): 11 s on 4 vCPUs (AMD EPYC).", "r²SCAN single point, 2 runs (20 atoms): 31 s (108 k-points, light settings) and 72 s (32 k-points, spin-polarised) on 4 vCPUs (Intel Xeon).", "r²SCAN single point, 10 runs: from 9 s (20 atoms, 108 k-points, spin-polarised, light settings) to 70 s (40 atoms, 54 k-points, spin-polarised, light settings) on 16 vCPUs, summing to 3.8 min.", "r²SCAN relaxation, 2 runs (20 atoms, 4 steps): 11 s (108 k-points) and 20 s (256 k-points) on 16 vCPUs (AMD EPYC).", "r²SCAN single point with band energies (20 atoms, 108 k-points, bands at 90 k-points): 20 s on 16 vCPUs (AMD EPYC).", "Together these used 81 vCPU-minutes."]}}